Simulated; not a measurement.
{"stack_from_the_bottom_up": "Si-terminated CoSi2(111) | CoSi(001)", "subject": "The electrical resistance and the adhesion of a clean, sharp join of two conductors, as at the floor of a via in a chip's wiring.", "series": ["Sharp joins with Si-terminated CoSi2(111) (what changes is the other conductor, and with it the match of the lattices)", "Sharp joins with CoSi(001) (what changes is the other conductor, and with it the match of the lattices)"], "method": {"structure": "Plane-wave PAW r²SCAN in our DFT code, at 0 K, with a smooth cutoff centred on 510 eV and no spin–orbit coupling. The slab has 120 atoms and 59 Å², with vacuum beyond it and a dipole correction. Its crystals share one plane lattice, at which each bulk was relaxed along the normal. Each lead's outer planes keep that bulk's spacing, and the upper ones move as one block. The rest was relaxed with 14 k-points in the plane and 0.2 eV of Gaussian smearing, with spin. The candidate forms were ranked without spin, and only the lowest few were tried with it.", "search": "The learned potentials PET-MAD-XS and PET-MAD proposed forms, in 360 relaxations and short anneals. Those varied each crystal's translation and twin, and the number of each lead's atoms at its face (by whole formula units), which come from or go to its bulk. 2 of 2 independent searches ended within 0.01 J/m² of PET-MAD's lowest. r²SCAN relaxed 7 forms, and the lowest that kept both leads' crystals whole is given, whose start PET-MAD had put 0.05 J/m² over its own. The faces, their terminations and orientation, and the repeat were chosen, and not searched. The interfaces were kept sharp, so mixing and reaction weren't tried.", "resistance": "Landauer transmission at zero bias between two semi-infinite perfect crystals, from plane-wave PAW DFT in our DFT code, in r²SCAN, PBEsol and LDA, all on one structure. The junction's potential comes from a slab of 231 atoms, with about 15 Å or more of each crystal, k-points that span 57 Å or more, Fermi–Dirac occupations at 300 K and no search for lower electronic states. Each crystal's potential comes from a bulk run of its own. The plane waves fade out smoothly around 510 eV in r²SCAN, 390 eV in PBEsol and 510 eV in LDA. The conductance per area, G, is averaged over the electrons' energies at 300 K, with the atoms at rest, and is summed over 761 inequivalent k-points in r²SCAN, which the program refined. With G₁ and G₂ the perfect crystals' ballistic conductances, the specific resistance is 1/G − (1/G₁ + 1/G₂)/2, a formula that takes the arriving electrons' directions to be randomised. G is both spins' sum, as if they mixed freely in the crystals. 1 fΩ m² is 10⁻¹⁵ Ω m².", "adhesion": "The work of adhesion parts two materials. A bare lead is left with a perfect, pure face, for which any atoms come from or go to its bulk. Each half keeps the stack's plane lattice, and was shaken and relaxed by r²SCAN, with no search for reconstructions. The energies are single points with 30 k-points and 0.15 eV of smearing, extrapolated to none, each with a search for lower electronic states, which tries other magnetic orders in r²SCAN only. PBEsol and RPBE use r²SCAN's structures, scaled evenly to their own mean volume of the two leads."}, "checks_and_errors": {"resistance": "This method missed its lab check. On sharp joins of 27 pairs of elemental metals, the main method differed from the resistances measured in cold, mostly sputtered multilayers by a factor of 1.8 on average, with 16 too high, and several off by over threefold. A magnet counted by a quarter of the sum of its two spins' resistances. Without the 4 pairs that mix most in those samples the mean factor was 1.6. Where two pairs' measurements differ by over 75%, it ordered them rightly 83% of the time. Through a layer of h-BN it was many orders of magnitude under the one measurement, whose transferred sheet may not have been in clean contact. We found no usable measurement for a conducting liner, a residue or a compound's join. As a second code, SIESTA with TBtrans repeated 88 of our smaller junctions in PBEsol, on the same structures and by the same formula. Of those, 53 had a liner or residue, and 81 were drawn at random. It gave no result on 2 more. It hadn't finished 2 more. Our DFT code's whole resistance differed from SIESTA's by a median 1.9%, and by at most 17%.", "adhesion": "Works of adhesion missed our lab check, on 12 similar pairs, nearly all with Cu. Clean cells at 0 K differed from the measurements, most of which were made hot, by 99% of their size on average (10 too high).", "our_tests_of_these_stacks": "In 12 stacks, longer leads with refined k-points moved the resistance by under 4%, but by 9% through graphene. In eight, denser k-points moved the work by under 1%. Relaxing 4 Å more of each lead moved the work by up to 3%, and the resistance by up to 4% in six joins and by 5, 9 and 21% through three crystalline films. In 12 joins drawn at random, a search of twice the effort from another seed found a form over 0.01 J/m² lower once, by 0.02 J/m². Another orientation can change both values far more. ", "limits": "A real join is often rough, mixed or contaminated. A small repeat has no widely spaced misfit dislocations, and fixes the crystals' orientation and strain."}, "layers_in_r²SCAN": {"lower CoSi2": {"crystal": "fluorite", "surface_cells": 5, "principal_strains_in_the_plane_percent": [-0.5, -2.4], "strain_along_the_normal_percent": 1.2}, "upper CoSi": {"crystal": "B20", "surface_cells": 3, "principal_strains_in_the_plane_percent": [2.5, 0.5], "strain_along_the_normal_percent": -1.1, "least_angle_between_its_closest_rows_and_those_of_the_crystal_below_deg": 7}, "atoms_added_to_the_lower_and_the_upper_lead's_perfect_face": [0, 0]}, "resistance": {"by_method": {"r²SCAN": {"specific_resistance_fOhm_m2": 27.6, "conductance_per_fOhm_m2": 0.02853, "perfect_crystal's_ballistic_conductance_per_fOhm_m2": {"lower CoSi2": 0.836, "upper CoSi": 0.0732}, "percent_of_channels_reflected": {"lower CoSi2": 96.6, "upper CoSi": 61.0}, "percent_that_must_reflect_for_want_of_a_channel_at_the_same_wavevector_of_this_cell": {"lower CoSi2": 91.0, "upper CoSi": 0.0}, "specific_resistance_by_spin_fOhm_m2": {"up": 67.5, "down": 46.5}, "program's_estimate_of_the_k_sum's_error_in_the_conductance_percent": 0.9}, "PBEsol": {"specific_resistance_fOhm_m2": 23.6, "conductance_per_fOhm_m2": 0.03308, "perfect_crystal's_ballistic_conductance_per_fOhm_m2": {"lower CoSi2": 0.843, "upper CoSi": 0.0832}, "percent_of_channels_reflected": {"lower CoSi2": 96.1, "upper CoSi": 60.2}, "percent_that_must_reflect_for_want_of_a_channel_at_the_same_wavevector_of_this_cell": {"lower CoSi2": 90.0, "upper CoSi": 1.0}, "specific_resistance_by_spin_fOhm_m2": {"up": 46.5, "down": 46.4}, "change_in_the_resistance_on_every_other_k_point_percent": -0.6}, "LDA": {"specific_resistance_fOhm_m2": 22.6, "conductance_per_fOhm_m2": 0.03455, "perfect_crystal's_ballistic_conductance_per_fOhm_m2": {"lower CoSi2": 0.846, "upper CoSi": 0.0868}, "percent_of_channels_reflected": {"lower CoSi2": 95.9, "upper CoSi": 60.2}, "percent_that_must_reflect_for_want_of_a_channel_at_the_same_wavevector_of_this_cell": {"lower CoSi2": 90.0, "upper CoSi": 1.0}, "specific_resistance_by_spin_fOhm_m2": {"up": 44.5, "down": 44.5}, "change_in_the_resistance_on_every_other_k_point_percent": -0.7}}, "range_across_methods_as_percent_of_their_mean": 20.4, "what_it_adds_to_a_via_of_10_by_10_nm_in_r²SCAN_ohm": 276, "specific_resistance_if_the_join_scattered_every_electron_at_random_from_r²SCAN's_leads_fOhm_m2": 7.43, "spin": "r²SCAN's resistance is with spin, and with moments of up to 0.5 μB at or near the join. Without spin the same structure has 27.8 fΩ m² (within 1%). PBEsol and LDA lost those moments, which may be an artefact of r²SCAN, so the value without spin is the one to compare across methods.", "r²SCAN_without_spin": {"specific_resistance_fOhm_m2": 27.8, "conductance_per_fOhm_m2": 0.02836, "perfect_crystal's_ballistic_conductance_per_fOhm_m2": {"lower CoSi2": 0.836, "upper CoSi": 0.0733}, "percent_of_channels_reflected": {"lower CoSi2": 96.6, "upper CoSi": 61.3}, "percent_that_must_reflect_for_want_of_a_channel_at_the_same_wavevector_of_this_cell": {"lower CoSi2": 91.0, "upper CoSi": 0.0}, "change_in_the_resistance_on_every_other_k_point_percent": 1.4, "doubts": ["Some of these results are doubtful; see the notes after them."], "notes_on_the_results": {"doubts": ["In r²SCAN: a crystal has few channels. "]}}}, "adhesion": {"lower CoSi2 | upper CoSi": {"work_of_adhesion_J_m2": {"r²SCAN": 2.51, "PBEsol": 2.88, "RPBE": 2.09}, "work_functions_of_the_parted_faces_in_r²SCAN_eV": {"lower half": 5.18, "upper half": 4.63}}}, "with_copper_for_comparison": {"Cu(111) | Si-terminated CoSi2(111)": {"specific_resistance_fOhm_m2": {"r²SCAN": 1.72, "PBEsol": 1.65, "LAK": 1.78}, "work_of_adhesion_J_m2": {"r²SCAN": 2.65, "PBEsol": 2.8, "RPBE": 1.95}}, "Cu(111) | CoSi(001)": {"specific_resistance_fOhm_m2": {"r²SCAN": 40.1, "PBEsol": 22.2, "LDA": 21.5}, "work_of_adhesion_J_m2": {"r²SCAN": 2.66, "PBEsol": 3.01, "RPBE": 2.08}, "notes": ["r²SCAN's resistance is with spin, and with moments of up to 0.5 μB at or near the join. Without spin the same structure has 25.4 fΩ m² (37% less). PBEsol and LDA lost those moments, which may be an artefact of r²SCAN, so the value without spin is the one to compare across methods."]}}, "bonds_and_charges_in_r²SCAN": {"lower CoSi2 | upper CoSi": {"spacing_of_the_two_first_layers_A": 1.7, "their_ranges_of_heights_A": [0.45, 0.25], "pairs_of_the_two_materials": {"Si-Si": {"shortest_A": 2.42, "within_2.66_A": {"per_nm2": 10.1, "mean_A": 2.52}}, "Si-Co": {"shortest_A": 2.15, "within_2.89_A": {"per_nm2": 11.8, "mean_A": 2.42}}, "Co-Si": {"shortest_A": 2.35, "within_2.89_A": {"per_nm2": 5.1, "mean_A": 2.49}}, "Co-Co": {"shortest_A": 2.56, "within_3.12_A": {"per_nm2": 6.7, "mean_A": 2.78}}}, "atoms_at_the_interface": {"lower CoSi2": {"Si": {"atoms": 5, "mean_bader_charge_e": 0.6, "mean_hirshfeld_moment_muB": 0.0}}, "upper CoSi": {"Co": {"atoms": 3, "mean_bader_charge_e": -0.61, "mean_hirshfeld_moment_muB": 0.05}, "Si": {"atoms": 3, "mean_bader_charge_e": 0.41, "mean_hirshfeld_moment_muB": -0.01}}}}, "the leads' deeper relaxed planes": {"lower CoSi2": {"Si": {"atoms": 15, "mean_bader_charge_e": 0.6, "mean_hirshfeld_moment_muB": 0.0}, "Co": {"atoms": 5, "mean_bader_charge_e": -1.24, "mean_hirshfeld_moment_muB": 0.0}}, "upper CoSi": {"Co": {"atoms": 12, "mean_bader_charge_e": -0.47, "mean_hirshfeld_moment_muB": 0.06}, "Si": {"atoms": 12, "mean_bader_charge_e": 0.48, "mean_hirshfeld_moment_muB": -0.01}}}, "net_bader_charge_e_per_nm2": {"lower CoSi2": 0.8, "upper CoSi": -0.8}}, "notes": ["In r²SCAN, PBEsol and LDA: a crystal has few channels. ", "In PBEsol and LDA: some or all of the moments that the run started with faded.", "The largest moment between the leads is 0.5 μB in r²SCAN, 0.0 μB in PBEsol and 0.0 μB in LDA.", "r²SCAN found moments of up to 1.1 μB in the stack and 1.1 μB in the upper half, counting the slab's far faces.", "RPBE found moments of up to 0.6 μB in the stack and 0.6 μB in the upper half, counting the slab's far faces."], "structure": {"about": "The relaxed slab. Its first 30 atoms and its next 24 are perfect crystal, which the lower and the upper lead continue.", "cell_A": [[6.3539, 0.0, 0.0], [-3.177, 9.3465, 0.0], [0.0, 0.0, 36.0]], "atoms_A": [["Si", 2.157, 7.477, 11.212], ["Si", 5.334, 1.869, 11.212], ["Si", -1.02, 5.608, 11.212], ["Si", 2.157, 0.0, 11.212], ["Si", 2.157, 3.739, 11.212], ["Co", 1.113, 5.608, 10.409], ["Co", 4.29, 0.0, 10.409], ["Co", 4.29, 3.739, 10.409], ["Co", -2.064, 7.477, 10.409], ["Co", 1.113, 1.869, 10.409], ["Si", 3.246, 5.608, 9.607], ["Si", 0.069, 0.0, 9.607], ["Si", 0.069, 3.739, 9.607], ["Si", 0.069, 7.477, 9.607], ["Si", 3.246, 1.869, 9.607], ["Si", 4.295, 0.0, 8.105], ["Si", 4.295, 3.739, 8.105], ["Si", -2.059, 7.477, 8.105], ["Si", 1.118, 1.869, 8.105], ["Si", 1.118, 5.608, 8.105], ["Co", 0.074, 7.477, 7.302], ["Co", 3.251, 1.869, 7.302], ["Co", 3.251, 5.608, 7.302], ["Co", 0.074, 0.0, 7.302], ["Co", 0.074, 3.739, 7.302], ["Si", 2.207, 7.477, 6.5], ["Si", 5.384, 1.869, 6.5], ["Si", -0.97, 5.608, 6.5], ["Si", 2.207, 0.0, 6.5], ["Si", 2.207, 3.739, 6.5], ["Co", 0.111, 2.988, 25.485], ["Co", 3.288, 6.103, 25.485], ["Co", 0.111, 9.219, 25.485], ["Si", 4.213, 2.013, 25.534], ["Si", 1.036, 5.128, 25.534], ["Si", -2.141, 8.244, 25.534], ["Si", 1.623, 1.435, 26.351], ["Si", 4.8, 4.55, 26.351], ["Si", 1.623, 7.666, 26.351], ["Co", 5.8, 0.534, 26.393], ["Co", 2.623, 3.649, 26.393], ["Co", -0.554, 6.765, 26.393], ["Co", 3.54, 1.44, 27.652], ["Co", 0.363, 4.556, 27.652], ["Co", 3.54, 7.671, 27.652], ["Si", -0.561, 2.415, 27.701], ["Si", 2.616, 5.531, 27.701], ["Si", -0.561, 8.646, 27.701], ["Si", 2.028, 9.225, 28.518], ["Si", 2.028, 2.994, 28.518], ["Si", -1.149, 6.109, 28.518], ["Co", 1.028, 0.779, 28.56], ["Co", 4.205, 3.895, 28.56], ["Co", 1.028, 7.01, 28.56], ["Si", 4.173, 3.725, 17.529], ["Si", -2.022, 7.464, 17.08], ["Si", 1.266, 1.738, 17.492], ["Si", 0.944, 5.621, 17.32], ["Si", 4.216, 0.117, 17.225], ["Co", 3.203, 1.971, 16.486], ["Co", 3.143, 5.642, 16.765], ["Co", -3.145, 9.309, 16.683], ["Co", -0.013, 3.58, 16.799], ["Co", 0.053, 7.553, 16.585], ["Si", 5.359, 1.832, 15.772], ["Si", -1.049, 5.532, 15.867], ["Si", 2.149, 0.064, 15.736], ["Si", 2.103, 3.795, 15.828], ["Si", 2.139, 7.482, 15.785], ["Si", 3.188, 5.611, 14.349], ["Si", 0.029, -0.003, 14.316], ["Si", 0.013, 3.71, 14.378], ["Si", 0.017, 7.476, 14.275], ["Si", 3.2, 1.893, 14.239], ["Co", 2.128, 3.775, 13.537], ["Co", 2.162, 7.475, 13.529], ["Co", 5.347, 1.862, 13.512], ["Co", -1.03, 5.58, 13.579], ["Co", 2.146, -0.001, 13.492], ["Si", 4.278, 3.735, 12.715], ["Si", -2.063, 7.457, 12.711], ["Si", 1.114, 1.889, 12.7], ["Si", 1.093, 5.625, 12.709], ["Si", 4.289, -0.006, 12.708], ["Co", 3.546, 1.456, 18.974], ["Co", 0.381, 4.537, 19.165], ["Co", 3.51, 7.572, 19.064], ["Si", -0.57, 2.449, 18.999], ["Si", 2.629, 5.392, 19.048], ["Si", -0.566, 8.442, 18.92], ["Si", 2.02, 9.238, 19.65], ["Si", 2.011, 3.017, 19.838], ["Si", -1.153, 6.102, 19.835], ["Co", 1.018, 0.785, 19.709], ["Co", 4.186, 3.877, 19.906], ["Co", 1.002, 6.996, 19.917], ["Co", 0.089, 2.958, 21.176], ["Co", 3.284, 6.084, 21.177], ["Co", 0.099, 9.202, 21.064], ["Si", 4.213, 1.991, 21.18], ["Si", 1.046, 5.125, 21.245], ["Si", -2.151, 8.258, 21.153], ["Si", 1.627, 1.407, 21.948], ["Si", -1.545, 4.54, 22.025], ["Si", 1.641, 7.686, 21.98], ["Co", 5.814, 0.522, 22.014], ["Co", 2.627, 3.633, 22.08], ["Co", -0.555, 6.804, 22.059], ["Co", 3.528, 1.419, 23.303], ["Co", 0.356, 4.558, 23.336], ["Co", 3.55, 7.67, 23.301], ["Si", -0.571, 2.398, 23.362], ["Si", 2.613, 5.526, 23.371], ["Si", -0.563, 8.654, 23.353], ["Si", 2.029, 9.224, 24.152], ["Si", 2.026, 2.975, 24.175], ["Si", -1.149, 6.11, 24.175], ["Co", 1.025, 0.773, 24.209], ["Co", 4.206, 3.892, 24.223], ["Co", 1.031, 7.02, 24.212]]}, "run_times": ["r²SCAN relaxation of a bulk crystal, in our DFT code, 2 runs (3 to 8 atoms): 5 to 12 s each on 8 vCPUs (AMD EPYC).", "r²SCAN relaxation of the bulk crystals on their common plane lattice, in our DFT code (8 atoms): 74 s on 16 vCPUs (AMD EPYC).", "search for the stack's forms with the learned potentials PET-MAD-XS and PET-MAD, 2 runs (120 atoms): 395 to 503 s each on 16 vCPUs (AMD EPYC).", "r²SCAN relaxation of the stack, in our DFT code, 7 runs (118 to 120 atoms): 203 to 676 s each on 16 vCPUs (AMD EPYC, Intel Xeon).", "r²SCAN single point of a strained bulk crystal, in our DFT code (8 atoms): 79 s on 16 vCPUs (AMD EPYC).", "r²SCAN single point, in our DFT code (120 atoms): 13,214 s on 32 vCPUs (Intel Xeon).", "r²SCAN relaxation of the stack, in our DFT code (120 atoms): 36 s on one H100.", "r²SCAN single point, in our DFT code (120 atoms): 158 s on one H100.", "r²SCAN relaxation of one of the parted halves, in our DFT code, 3 runs (60 atoms): 47 to 302 s each on 16 vCPUs (AMD EPYC, Intel Xeon, Intel Xeon 6975P-C).", "r²SCAN single point, in our DFT code, 3 runs (60 atoms): 635 to 6,366 s each on 16 vCPUs (Intel Xeon, Intel Xeon 6975P-C).", "PBEsol relaxation of a bulk crystal, in our DFT code (3 atoms): 8 s on 8 vCPUs (AMD EPYC).", "PBEsol relaxation of a bulk crystal, in our DFT code (8 atoms): 13 s on 16 vCPUs (AMD EPYC).", "PBEsol single point, in our DFT code, 2 runs (60 atoms): 357 to 720 s each on 16 vCPUs (Intel Xeon).", "RPBE relaxation of a bulk crystal, in our DFT code (3 atoms): 11 s on 8 vCPUs (AMD EPYC).", "RPBE relaxation of a bulk crystal, in our DFT code (8 atoms): 17 s on 16 vCPUs (AMD EPYC).", "RPBE single point, in our DFT code, 2 runs (60 atoms): 208 to 1,287 s each on 16 vCPUs (AMD EPYC, Intel Xeon).", "PBEsol single point, in our DFT code (120 atoms): 363 s on 32 vCPUs (AMD EPYC).", "RPBE single point, in our DFT code (120 atoms): 354 s on 32 vCPUs (AMD EPYC).", "r²SCAN transmission in our DFT code, 3 runs (231 atoms): 116 to 971 s each on one H100.", "PBEsol transmission in our DFT code (231 atoms): 200 s on one H100.", "LDA transmission in our DFT code (231 atoms): 238 s on one H100."]}